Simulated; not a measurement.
{"formula": "CaTiV(PO4)3", "space_group": "Cc", "property": "orbital make-up of the electronic states", "method": {"name": "r²SCAN+U (U = 1.4 eV on Ti and 1 eV on V), with Löwdin's projections of the states", "program": "our DFT code", "known_error": "In our tests on eleven compounds of Cr to Ni, VASP's U, which acts on other orbitals than our DFT code's, gave the d states 1 to 9 points more of the valence edge, in one made the lowest empty state another band's, and moved the d states' centre up by up to 0.4 eV and the anion's p down by up to 0.6 in the five where those were compared, while another choice of orbitals often changes a share by 10 to 60% of itself."}, "notes": ["Our DFT code projects the states on free atoms' orbitals, made orthogonal by Löwdin's method, and our own script averages over energy, so counts and shares are approximate.", "A shell's centre is the mean energy of the middle 80% of its filled states, over all its element's atoms, and its marks are the means around their 10% and 90% points. Its count includes its share of the bonds, so a formally empty shell has one too.", "What a shell has below the lowest energy that is counted, as in the 2s bands of N, O and F, is left out, so its count can be short.", "Energies are from the valence-band top, and states are counted down to −12 eV. A shell may have gaps between its marks, so its centre is a mean and needn't be a level. Weight in a distant band can pull a mark far out, and the centre too.", "The U lowers the filled states of the shell that it acts on and raises the empty ones, so these figures depend on its size.", "The shares of the highest filled and the lowest empty state are means over any states that are degenerate with them. Those within 0.3 eV can differ, since a flatter band nearby can outweigh that state.", "The rest of the states lies in shells that aren't named, such as most elements' outer s, or in no orbital, as between the atoms. Most metals' empty p shells aren't projected on, so their neighbours' counts and shares take in part of that weight.", "The empty d shell of Ca is projected on for the shares, and not for the counts.", "The d shell of Ca is wide enough to take in part of the neighbours' states, so its weight in the filled states can be too high.", "The remaining notes are on the crystal's structure and ground state.", "The crystal's structure is within 0.1 Å of space group R3c.", "In our tests on oxides, the gap in r²SCAN with a U missed measured ones by 0.5 eV on average, and was about as often too wide as too narrow.", "r²SCAN+U can choose the wrong magnetic order, or give one to a crystal that really has none.", "With a U, an order of the d orbitals can distort a crystal far more than it really does."], "caution": "The crystal's structure or ground state is in some doubt; see the notes after the results.", "values": {"filled_shells": {"Ti 3d": {"electrons_per_atom": 1.9, "centre_eV": -5.79, "lower_mark_eV": -9.1, "upper_mark_eV": -3.1}, "V 3d": {"electrons_per_atom": 3.0, "centre_eV": -2.44, "lower_mark_eV": -7.4, "upper_mark_eV": -0.1}, "P 3p": {"electrons_per_atom": 1.0, "centre_eV": -6.96, "lower_mark_eV": -8.0, "upper_mark_eV": -4.2}, "O 2p": {"electrons_per_atom": 5.0, "centre_eV": -4.72, "lower_mark_eV": -8.2, "upper_mark_eV": -2.4}}, "shares_within_0.3_eV_of_the_valence_band_top_percent": {"V 3d": 74, "O 2p": 20, "P 3p": 1, "Ti 3d": 1, "the rest": 2}, "shares_within_0.3_eV_of_the_conduction_band_bottom_percent": {"Ti 3d": 77, "O 2p": 13, "V 3d": 5, "P 3p": 2, "the rest": 4}, "shares_of_the_highest_filled_state_percent": {"V 3d": 71, "O 2p": 25, "P 3p": 1, "the rest": 2}, "shares_of_the_lowest_empty_state_percent": {"Ti 3d": 81, "O 2p": 11, "P 3p": 1, "V 3d": 1, "Ca 3d": 1, "the rest": 5}, "other_spins_edge_below_the_valence_band_top_eV": 1.69, "other_spins_edge_above_the_conduction_band_bottom_eV": 0.04, "top_and_bottom_have_opposite_spins": false}, "structure": {"cell": {"a": 14.826, "b": 8.589, "c": 8.78, "beta": 124.33}, "sites": [["Ca", "4a", 0, 0.2497, 0], ["Ti", "4a", 0.1497, 0.2501, 0.4466], ["V", "4a", 0.3581, 0.2494, 0.071], ["P", "4a", 0.1091, 0.1032, 0.7571], ["P", "4a", 0.2524, 0.4599, 0.2569], ["P", "4a", 0.3997, 0.1068, 0.7604], ["O", "4a", 0.0138, 0.1747, 0.755], ["O", "4a", 0.1008, 0.0763, 0.256], ["O", "4a", 0.1031, 0.1449, 0.5799], ["O", "4a", 0.166, 0.3583, 0.2564], ["O", "4a", 0.1869, 0.4379, 0.581], ["O", "4a", 0.2135, 0.159, 0.9293], ["O", "4a", 0.2923, 0.1668, 0.5848], ["O", "4a", 0.3185, 0.4448, 0.9296], ["O", "4a", 0.3316, 0.3513, 0.2485], ["O", "4a", 0.4077, 0.1463, 0.9353], ["O", "4a", 0.4102, 0.0695, 0.2564], ["O", "4a", 0.4921, 0.1859, 0.7567]], "relaxed_in": "r²SCAN+U (U = 1.4 eV on Ti and 1 eV on V)", "starting_structure": "a calculated one from the Materials Project"}, "ground_state": {"method": "r²SCAN+U", "program": "our DFT code", "energy_above_hull_meV_per_atom": 0, "magnetic_order": "ferromagnetic", "kind_of_order_is_decided_in_this_method": false}, "notes_on_the_results": {"notes": ["The remaining notes are on the crystal's structure and ground state.", "The crystal's relaxation began in space group R3c with 36 atoms in the primitive cell, and didn't keep that symmetry.", "The magnetic order is undecided, since the lowest states are too close to rank with confidence.", "The gap depends on the order: in r²SCAN+U and on the same k-points, another state, with opposed spins and no net moment, has a gap that is 0.05 eV wider.", "The electrons with a U may settle in several states, and this is the lowest that a search found in this cell."]}, "run_times": {"this_property": ["Our DFT code, r²SCAN+U single point with density of states, 2 runs (36 atoms, 4×4×4 k-mesh, 9×9×9 k-mesh for the density of states, spin-polarised): 9.2 to 12 min each on 16 vCPUs (AMD EPYC).", "Of these, the runs added for the analysis of the shells (methods run: r²SCAN+U) used 2.5 vCPU-hours.", "Of these, the runs added for the analysis of the band edges (methods run: r²SCAN+U) used 3.1 vCPU-hours.", "A calculation may also rest on runs that weren't added for it."]}}